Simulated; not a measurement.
{"formula": "W3MoS8", "space_group": "P-6m2", "property": "vacancy", "of": {"defect": "Mo vacancy", "charge": 0}, "method": {"name": "r²SCAN+rVV10 supercell, relaxed in a fixed cell", "program": "dft", "known_error": "In 25 pure metals the vacancy's energy was 0.3 eV from the measured one on average and up to 1.1 eV off, and five vacancies other than O's in compounds with a gap were 0.2 to 1.1 eV too low; no alloy or metallic compound was checked, and of magnetic compounds only two oxides, whose O vacancies were 0.3 and 0.9 eV too high."}, "notes": ["Those differ slightly, which adds to the error of any difference between the runs, and can by itself fail a check.", "It is in a supercell of 108 atoms that repeats every 9.5 Å.", "In the compound the chemical potential of Mo is at most its element's, and wherever it is lower, the vacancy costs less by as much.", "This functional tends to spread holes that may really be localised, with a distortion and a deep level, and no starting structure was made to localise a single one.", "Only the neutral defect was calculated, though in a crystal with a gap a charged one may cost less.", "The values leave out spin–orbit coupling."], "caution": "The crystal's structure or ground state is in some doubt; see the notes after the results.", "structure": {"cell": {"a": 3.171, "c": 24.954}, "sites": [["W", "1a", 0, 0, 0], ["W", "2h", "1/3", "2/3", 0.2503], ["Mo", "1b", 0, 0, 0.5], ["S", "2g", 0, 0, 0.1876], ["S", "2g", 0, 0, 0.3129], ["S", "2h", "1/3", "2/3", 0.0626], ["S", "2h", "1/3", "2/3", 0.4376]], "relaxed_in": "r²SCAN+rVV10", "starting_structure": "a calculated one from the Alexandria database"}, "values": {"formation_energy_with_its_atom_put_in_its_element_eV": 7.37, "the_same_with_no_atom_moved_eV": 7.49, "element_as": "bcc Mo (space group Im-3m)", "change_of_net_moment_muB": 0.0}, "ground_state": {"method": "r²SCAN+rVV10", "program": "dft", "energy_above_hull_meV_per_atom": 0, "magnetic_order": "none"}, "notes_on_the_results": {"notes": ["Relaxing moves the nearest atoms: 6 S by 0.04 Å outwards.", "The crystal's gap in r²SCAN+rVV10 is 0.95 eV, and the vacancy leaves 2.0 empty states in it, about 0.4 eV above the valence band, and 4.0 holes in the valence band or near it. Electrons or holes crowd the band of so small a cell, and an estimate of that, 0.15 eV, has been taken off the energy. Even so, the vacancy's energy can lie 0.5 eV from a lone one's.", "A learned potential (PET-OMat) gave DFT its first guess. It also pushed the atoms around this vacancy to look for other minima, and the lowest that it reached in that way led DFT to a higher form. Five further starting structures for DFT had a new bond or two between the vacancy's anions. Those gave no clearly lower form. Also relaxed: the same site from a starting structure with bonded anions, 0.01 eV higher (its largest move is S's 0.06 Å); the same site from a pushed guess, 0.24 eV higher (its largest move is S's 0.65 Å and its shortest new contact is S–S at 2.06 Å); the same site from a starting structure with bonded anions, 0.93 eV higher (its largest move is S's 0.55 Å and its shortest new contact is S–S at 2.10 Å).", "The remaining notes are on the crystal's structure and ground state.", "The crystal's relaxation began in space group P3m1 with 12 atoms in the primitive cell, and ended within 0.03 Å of the higher symmetry of space group P-6m2.", "At its size, the gap in r²SCAN+rVV10 is typically 20 to 40% too narrow, by our tests, and can be under half the real one."]}, "run_times": {"this_property": ["The learned potential PET-OMat, relaxations of a supercell with a vacancy (107 atoms, 1 defect position): 56 s on 16 vCPUs (AMD EPYC).", "r²SCAN+rVV10 relaxation in a fixed cell, 11 runs (9 k-points): from 56 s (108 atoms, 5 steps) to 4.4 min (107 atoms, 15 steps) on 16 vCPUs (AMD EPYC), summing to 29 min.", "r²SCAN+rVV10 single point, 16 runs (107 atoms): from 44 s (9 k-points) to 3.1 min (9 k-points, spin-polarised) on 16 vCPUs (AMD EPYC), summing to 35 min.", "r²SCAN+rVV10 single point, 2 runs (12 atoms): 10 s (81 k-points) and 20 s (288 k-points) on 4 vCPUs (AMD EPYC).", "r²SCAN+rVV10 single point, with its SCF unconverged (107 atoms, 9 k-points, spin-polarised): 31 min on 16 vCPUs (AMD EPYC).", "r²SCAN+rVV10 single point (107 atoms, 9 k-points, spin-polarised): 26 min on 32 vCPUs (AMD EPYC).", "Together these used 40 vCPU-hours.", "Its runs, timed or not, include those on the perfect crystal, but not any shared ones behind its element's energy."]}}